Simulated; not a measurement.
{"formula": "LaFe4Si4", "space_group": "I4/m", "property": "relaxed structure and formation energy", "method": {"name": "r²SCAN", "program": "dft", "known_error": "On magnetic metals in our tests, it missed measured formation enthalpies by 0.08 eV per atom and volumes by 2% on average. Its competing phases and elements may have used any of our builds. Put on one zero, their energies agreed within 0.13 meV per atom in nine of ten, but about one magnetic run in fifty ended in another state."}, "notes": ["A learned potential took the relaxation's first steps, and DFT finished it. No distortion of lower symmetry was looked for, except any that an order of spins or orbitals brings, so the crystal may be unstable against one.", "The hull is built from a list of measured and predicted phases of these elements, in the same method. Most of those were relaxed by a learned potential and then loosely by DFT, which in a few left the potential's cell as it was.", "In our tests the cohesive energies of 22 transition metals missed by 0.4 eV per atom on average, and a compound carries its elements' errors in proportion.", "The states at the Fermi level are averaged over about 0.1 eV.", "The formation energy is relative to double hcp La, ferromagnetic bcc Fe and diamond Si.", "Our list of phases has no other structure of this formula, so none was compared.", "r²SCAN puts the magnetic metals Cr, Fe and Co too low in energy beside many of their compounds, so one that has been made can seem unstable, most of all where that element is among its competing phases. In our tests, the formation energies of CoSb, Co₂P, Zr₂Co, HfCo₂, FeGe, FeSi and Cr₃Si lay about 0.1 to 0.2 eV per atom above measured ones, but those of Pt's alloys with Cr or Fe (CrPt₃, FePt, FePt₃ and Fe₃Pt) lay about as far below.", "r²SCAN can give a metal moments that are too large, or that the real one lacks, and can choose the wrong order."], "structure": {"cell": {"a": 7.967, "c": 4.252}, "sites": [["La", "2a", 0, 0, 0], ["Fe", "8h", 0.1098, 0.3972, 0], ["Si", "8h", 0.2131, 0.6662, 0]], "relaxed_in": "r²SCAN", "before_relaxation": {"source": "a calculated one from the Alexandria database", "space_group": "I4/m", "cell": {"a": 7.971, "c": 4.063}, "sites": [["La", "2a", 0, 0, 0], ["Fe", "8h", 0.1159, 0.4046, 0], ["Si", "8h", 0.2169, 0.6671, 0]]}}, "values": {"formation_energy_eV_per_atom": -0.341, "energy_above_hull_meV_per_atom": 63, "cohesive_energy_eV_per_atom": 4.93, "band_gap_eV": 0.0, "states_at_fermi_level_per_eV_per_atom": 0.66, "unenhanced_sommerfeld_coefficient_mJ_per_K2_per_mol_of_atoms": 1.57, "density_g_per_cm3": 5.84, "volume_Å3_per_atom": 14.99, "magnetic_order": "antiferromagnetic", "kind_of_order_is_decided_in_this_method": true, "net_moment_μB_per_formula_unit": 0.0, "dimensions_of_bonding": 3, "is_polar": false, "nearest_neighbours_Å": {"Fe–Si": 2.3, "La–Si": 3.16}, "neighbours": {"La": "12 Si (4 at 3.16 and 8 at 3.39 Å) and 4 Fe at 3.28 Å", "Fe": "5 Si at 2.30 to 2.62 Å, 5 Fe (1 at 2.40 and 4 at 2.72 Å) and 1 La at 3.28 Å", "Si": "5 Fe at 2.30 to 2.62 Å, 2 Si at 2.58 Å and 3 La (1 at 3.16 and 2 at 3.39 Å)"}, "lowest_mixture_of_other_formulas": [{"formula": "FeSi", "space_group": "P2_13", "share_of_atoms": 0.458, "formation_energy_eV_per_atom": -0.276, "structure_is_from": "the Materials Project"}, {"formula": "LaFe3Si2", "space_group": "P6_3/mmc", "share_of_atoms": 0.431, "formation_energy_eV_per_atom": -0.456, "structure_is_from": "Alexandria"}, {"formula": "La6Si11", "space_group": "P2_1/c", "share_of_atoms": 0.111, "formation_energy_eV_per_atom": -0.733, "structure_is_by_analogy": true}], "energy_above_that_mixture_meV_per_atom": 63}, "notes_on_the_results": {"notes": ["The relaxed crystal is itself among the listed phases, one from Alexandria."]}, "run_times": {"relaxation_and_ground_state": ["The learned potential PET-OMat, first guess at the structure, which DFT may not use (9 atoms): 9 s on 4 vCPUs (AMD EPYC).", "r²SCAN single point, 7 runs (9 atoms): from 8 s (375 k-points, light settings) to 19 s (320 k-points, spin-polarised, light settings) on 4 vCPUs (AMD EPYC), summing to 96 s.", "r²SCAN single point, 21 runs (spin-polarised): from 6 s to 49 s (both of those: 18 atoms, 180 k-points, light settings) on 16 vCPUs, summing to 5.3 min.", "r²SCAN relaxation, 6 runs: from 10 s (9 atoms, 320 k-points, 5 steps) to 35 s (9 atoms, 320 k-points, spin-polarised, 8 steps) on 16 vCPUs (AMD EPYC), summing to 2.2 min.", "r²SCAN single point with band energies (18 atoms, 350 k-points, bands at 139 k-points, spin-polarised): 29 s on 16 vCPUs (AMD EPYC).", "Together these used 2.2 vCPU-hours."]}}